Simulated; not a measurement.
{"formula": "Ta4AlC3", "space_group": "P6_3/mmc", "property": "a calculation that gave no result", "of": "the optical frequencies, with the atoms that move in each", "method": {"name": "lattice dynamics at Γ, starting from the crystal as relaxed in PBE0", "program": "our DFT code", "in_general": "The harmonic frequencies at the zone centre of the primitive cell are calculated in the ground state's own method and magnetic order, for a metal or an insulator. They leave out the longitudinal shift, anharmonicity and the rest of the zone, so they can't show that a crystal is stable. Against 15 or more crystals' measurements, r²SCAN's and HSE06's highest frequency was typically 2 or 3% off, more if soft. Our DFT code gives the force constants, or VASP the forces on displaced atoms, from which our own scripts take them. The scripts impose the crystal's symmetry and the acoustic sum rule, and find the modes.", "caveats": ["Two forms have this group. This is α, of the Ti₄AlN₃ type, and β is calculated apart."]}, "notes": ["Its times may leave out other runs that it had begun."], "structure": {"cell": {"a": 3.12, "c": 24.09}, "sites": [["Ta", "4e", 0, 0, 0.1571], ["Ta", "4f", "1/3", "2/3", 0.0553], ["Al", "2c", "1/3", "2/3", 0.25], ["C", "2a", 0, 0, 0], ["C", "4f", "1/3", "2/3", 0.6077]], "relaxed_in": "PBE0", "starting_structure": "a measured one from the Crystallography Open Database"}, "notes_on_the_results": {"notes": ["It stopped with an error."]}, "run_times": {"this_calculation": ["Our DFT code, PBE0 finite-difference Γ-point phonons with their ground state, stopped by an error (16 atoms, 512 k-points): 3.3 h on 32 vCPUs (AMD EPYC)."]}}